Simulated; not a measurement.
{"material": "amorphous SiO₂/largely crystalline HfO₂ with an oxide layer of 75% Lu and 25% P", "family": "dipole layers between amorphous silica and largely crystalline hafnia", "design": {"dopant": "Lu", "codopant": "P", "share": 25}, "added_cations_1e14_per_cm2": {"Lu": 5.44, "P": 1.81}, "method": "Learned potentials made this structure. NEP89 quenched the two films, and PET-MAD relaxed them, and then, with every mass set to 25 u, melted the middle of the stack at 5000 K, held it at 3200 K for 4.5 ps, cooled it to 1400 K in 9 ps and then to 100 K, and relaxed it. r²SCAN at 500 eV (PAW, Γ point, dipole correction) then relaxed it for up to 12 steps, towards 0.12 eV/Å. Atoms tagged 0 stayed where the potentials put them, and those tagged 2 moved as one body. The undoped stacks' and crystalline oxides' values were calculated beforehand in the DFT code, with the same PAW files. A threshold shift is the vacuum step of a blank, which is the same stack with a layer of HfO₂, less this stack's. In trials with P alone, no chain of bonds joined the silica to the hafnia in 3 of 16 cells. The shift of such a cell is that of two separate faces with the oxide between them, and not of a bonded gate stack.", "check_against_measurements": "This method missed its check: for six elements, differences between mean shifts were 0.32 V off, where 0.25 was allowed and predicting no change gives 0.44. That supports a large change's direction, and not its size. The other quantities are unchecked. No measured shift was compared for Lu. No measured shift was compared for P.", "limits": "There is no silicon channel, gate metal or fixed charge, and the layer was put at the interface by hand. The potentials have no explicit long-range electrostatics. PET-MAD's energies favour large dipoles more than r²SCAN's do, so it probably exaggerates differences between layers. The slab's free faces can set its gap. The melt's height is fixed by an assumed volume for each oxide, which the added thickness mostly repeats.", "note": "This is one small glass. Its step scatters from glass to glass by 0.6 to 1.2 V, depending on the layer, so only the mean of many is a prediction. A state's shares are as the DFT code divides it among the atoms, and another division would give other shares.", "zero_of_the_shifts": "The blank only adds HfO₂ to HfO₂, which should shift nothing, yet its vacuum step lies 0.26 ± 0.05 V from that of the stack with no layer, for an unknown cause. So the zero of these shifts is unsure by about that much, and those from the blank were mostly more negative than the measured ones.", "threshold_shift_of_all_cells_V": {"mean": -0.301, "standard_error": 0.088, "cells": 125, "mean_from_the_stack_with_no_layer": -0.046}, "r2SCAN": {"vacuum_step_hafnia_less_silica_eV": -0.775, "slab_gap_eV": 4.487, "highest_filled_state_shares": {"O": 0.95, "Si": 0.0, "Hf": 0.04, "Lu": 0.0, "P": 0.0}, "lowest_empty_state_shares": {"O": 0.45, "Si": 0.01, "Hf": 0.5, "Lu": 0.03, "P": 0.0}, "threshold_shift_V": -0.769, "largest_force_left_eV_per_angstrom": 0.109, "dopants": {"Lu": {"effective_coordination_number": 5.57, "oxygen_bond_angstrom": 2.226, "share_of_its_oxygens_on_Si": 0.32, "share_of_its_oxygens_on_Hf": 0.61}, "P": {"effective_coordination_number": 3.97, "oxygen_bond_angstrom": 1.543, "share_of_its_oxygens_on_Si": 0.12, "share_of_its_oxygens_on_Hf": 0.5}}, "Si_O_Si_bridges": 42, "oxygens_on_one_Si": 12, "O_O_bonds": 0}, "structure_from_the_learned_potentials": {"cell_angstrom": [10.5, 10.5, 29.0], "elements": "O Si Si Si O O O Si O O O O O O O Si O O Si Si O O Si O O Si O O Si O Si O Si O Si O O O Si O O O O O Si Si O O O Si O O O O Si O O Si O O O O O Si O Si O Si Si Si O O O O O Hf O Hf O O Hf Hf Hf Hf Hf O O O Hf O O O O Hf O Hf O O O O O O O O O O O O O Hf O Hf Hf O Hf Hf O O O O Hf Hf O O O Hf O O Hf O Hf Hf Hf O O O Hf O O O O Hf O O O Lu O Lu O Lu O O O O O O Lu Lu P O O P O Lu O O", "tags": "1110101001101010110001001000111010000111111011110110101010000101001110101111211111112121212222212212122212221221222111112111222111222211221221211111111111111111111111", "positions_angstrom": [[0.232, 5.194, 14.88], [6.897, 9.413, 10.262], [1.526, 8.228, 11.614], [6.634, 8.382, 7.265], [0.117, 9.28, 15.541], [3.826, 2.789, 8.58], [7.338, 0.491, 10.28], [9.465, 2.589, 8.032], [0.504, 2.255, 7.569], [8.806, 6.692, 12.783], [1.338, 0.914, 9.759], [0.215, 10.23, 7.526], [8.641, 10.25, 14.061], [9.564, 5.928, 5.845], [5.53, 9.111, 11.097], [0.152, 10.073, 5.891], [10.086, 8.034, 18.19], [8.967, 6.15, 10.195], [8.408, 1.641, 5.596], [4.251, 2.934, 7.04], [5.741, 6.997, 7.267], [7.463, 3.287, 10.617], [5.97, 5.375, 7.188], [7.142, 5.053, 6.124], [6.719, 5.842, 11.135], [5.689, 0.572, 5.858], [8.088, 7.968, 6.721], [10.138, 7.206, 8.156], [2.285, 0.573, 11.032], [2.356, 6.771, 11.63], [6.47, 4.503, 10.237], [8.391, 1.663, 7.23], [3.793, 3.02, 10.178], [6.766, 9.087, 8.707], [2.854, 0.858, 5.903], [1.548, 0.157, 5.231], [4.211, 0.313, 5.188], [6.364, 8.052, 13.502], [10.346, 6.743, 9.646], [6.956, 5.793, 14.843], [5.074, 3.827, 10.684], [8.185, 7.926, 15.494], [2.637, 3.99, 10.77], [4.683, 4.481, 6.741], [6.673, 7.415, 14.986], [7.634, 0.848, 13.446], [7.923, 8.381, 10.976], [9.364, 2.099, 9.59], [3.076, 2.492, 5.978], [6.856, 4.914, 16.181], [0.906, 5.53, 9.852], [6.43, 4.784, 8.623], [0.386, 8.019, 10.469], [9.149, 4.119, 7.636], [8.058, 6.787, 11.38], [2.651, 0.53, 7.514], [2.459, 9.458, 11.072], [9.586, 7.378, 6.622], [9.504, 0.503, 5.197], [8.792, 3.213, 5.197], [6.974, 1.133, 5.007], [3.64, 1.527, 10.874], [6.045, 9.573, 6.352], [5.531, 9.208, 12.727], [5.433, 1.809, 6.894], [8.686, 4.574, 6.142], [1.807, 1.016, 12.529], [8.164, 1.839, 10.663], [1.802, 5.299, 11.168], [1.196, 0.878, 8.148], [5.479, 7.578, 16.024], [10.424, 8.464, 5.725], [8.127, 10.428, 20.03], [3.275, 2.708, 18.256], [3.138, 7.843, 18.465], [8.484, 6.752, 18.661], [10.136, 1.297, 22.178], [3.256, 3.958, 19.82], [6.876, 8.12, 18.376], [8.299, 5.184, 19.935], [3.246, 3.689, 16.478], [10.189, 4.138, 19.813], [10.164, 9.315, 19.832], [8.311, 1.462, 18.787], [6.636, 5.076, 23.566], [1.313, 2.735, 20.221], [4.888, 9.028, 23.931], [4.778, 10.31, 19.449], [4.888, 7.66, 22.46], [1.541, 5.228, 19.834], [3.132, 3.825, 21.98], [6.636, 6.543, 22.172], [10.14, 3.825, 21.983], [10.136, 5.074, 23.569], [3.134, 1.296, 22.175], [6.245, 2.145, 16.298], [4.883, 3.778, 23.931], [1.389, 9.024, 23.932], [9.862, 0.191, 18.253], [10.135, 6.544, 22.176], [1.412, 2.901, 16.556], [1.388, 3.778, 23.943], [1.385, 0.967, 23.993], [8.386, 0.971, 23.992], [9.744, 1.319, 15.793], [8.382, 6.222, 23.99], [6.643, 3.823, 21.983], [4.887, 0.969, 23.985], [4.901, 2.815, 20.439], [4.887, 2.41, 22.459], [6.644, 9.073, 21.977], [9.984, 3.184, 16.12], [1.385, 7.659, 22.458], [1.385, 6.221, 23.99], [8.387, 7.661, 22.458], [1.428, 6.703, 18.421], [7.96, 3.718, 16.12], [4.921, 5.161, 19.425], [2.907, 5.359, 17.514], [1.464, 10.41, 19.934], [10.136, 10.321, 23.563], [3.152, 9.238, 19.876], [4.354, 1.845, 15.651], [8.425, 2.704, 20.374], [3.138, 6.545, 22.176], [6.638, 10.324, 23.562], [10.138, 9.074, 21.976], [8.558, 7.874, 20.349], [6.514, 4.002, 19.878], [10.151, 5.496, 18.147], [1.385, 2.412, 22.467], [8.388, 2.414, 22.465], [3.135, 10.321, 23.562], [8.391, 3.779, 23.942], [1.251, 7.862, 20.227], [4.919, 7.904, 20.379], [3.135, 5.073, 23.567], [6.64, 1.295, 22.172], [6.726, 2.764, 18.311], [4.888, 6.221, 23.993], [8.39, 9.028, 23.933], [6.407, 9.286, 19.914], [3.135, 9.073, 21.975], [0.298, 2.916, 14.067], [5.404, 4.138, 16.261], [8.76, 9.842, 16.403], [7.085, 1.889, 14.534], [1.334, 1.457, 18.378], [9.876, 2.804, 18.222], [10.008, 7.322, 14.301], [8.559, 1.546, 12.242], [2.521, 4.116, 14.415], [7.015, 5.688, 17.589], [7.215, 0.584, 17.175], [1.92, 7.813, 16.109], [1.895, 10.044, 17.357], [0.212, 0.456, 13.952], [4.981, 6.889, 17.98], [1.068, 4.252, 13.958], [0.759, 8.568, 13.004], [6.24, 0.197, 12.934], [1.625, 9.294, 16.067], [4.099, 9.434, 13.354], [3.627, 0.821, 13.885], [0.954, 4.799, 12.509], [2.143, 10.289, 14.956]]}, "structure_after_r2SCAN": {"cell_angstrom": [10.5, 10.5, 29.0], "elements": "O Si Si Si O O O Si O O O O O O O Si O O Si Si O O Si O O Si O O Si O Si O Si O Si O O O Si O O O O O Si Si O O O Si O O O O Si O O Si O O O O O Si O Si O Si Si Si O O O O O Hf O Hf O O Hf Hf Hf Hf Hf O O O Hf O O O O Hf O Hf O O O O O O O O O O O O O Hf O Hf Hf O Hf Hf O O O O Hf Hf O O O Hf O O Hf O Hf Hf Hf O O O Hf O O O O Hf O O O Lu O Lu O Lu O O O O O O Lu Lu P O O P O Lu O O", "tags": "1110101001101010110001001000111010000111111011110110101010000101001110101111211111112121212222212212122212221221222111112111222111222211221221211111111111111111111111", "positions_angstrom": [[0.205, 5.403, 14.746], [6.935, 9.449, 10.244], [1.622, 8.232, 11.569], [6.634, 8.382, 7.265], [-0.032, 9.645, 15.37], [3.826, 2.789, 8.58], [7.423, 0.511, 10.266], [9.465, 2.589, 8.032], [0.504, 2.255, 7.569], [8.766, 6.799, 12.828], [1.33, 0.938, 9.743], [0.215, 10.23, 7.526], [8.435, 10.489, 14.124], [9.564, 5.928, 5.845], [5.541, 9.255, 11.052], [0.152, 10.073, 5.891], [9.883, 8.554, 17.935], [9.075, 6.154, 10.275], [8.408, 1.641, 5.596], [4.251, 2.934, 7.04], [5.741, 6.997, 7.267], [7.459, 3.309, 10.606], [5.97, 5.375, 7.188], [7.142, 5.053, 6.124], [6.76, 5.876, 11.112], [5.689, 0.572, 5.858], [8.088, 7.968, 6.721], [10.138, 7.206, 8.156], [2.266, 0.611, 11.016], [2.521, 6.815, 11.478], [6.477, 4.534, 10.24], [8.391, 1.663, 7.23], [3.804, 3.038, 10.18], [6.766, 9.087, 8.707], [2.854, 0.858, 5.903], [1.548, 0.157, 5.231], [4.211, 0.313, 5.188], [6.384, 8.385, 13.443], [10.404, 6.766, 9.639], [6.753, 6.103, 14.733], [5.072, 3.869, 10.681], [8.121, 8.115, 15.51], [2.632, 3.988, 10.772], [4.683, 4.481, 6.741], [6.606, 7.726, 14.919], [7.505, 1.09, 13.426], [7.945, 8.396, 10.93], [9.392, 2.145, 9.595], [3.076, 2.492, 5.978], [6.715, 5.228, 16.071], [1.01, 5.584, 9.72], [6.43, 4.784, 8.623], [0.462, 8.046, 10.437], [9.149, 4.119, 7.636], [8.097, 6.823, 11.39], [2.651, 0.53, 7.514], [2.495, 9.512, 11.044], [9.586, 7.378, 6.622], [9.504, 0.503, 5.197], [8.792, 3.213, 5.197], [6.974, 1.133, 5.007], [3.639, 1.557, 10.9], [6.045, 9.573, 6.352], [5.481, 9.467, 12.662], [5.433, 1.809, 6.894], [8.686, 4.574, 6.142], [1.686, 1.121, 12.437], [8.191, 1.884, 10.653], [1.876, 5.373, 11.054], [1.196, 0.878, 8.148], [5.384, 7.999, 15.897], [10.424, 8.464, 5.725], [8.025, 10.905, 19.845], [3.179, 3.087, 18.081], [3.049, 8.256, 18.257], [8.374, 7.205, 18.44], [10.036, 1.776, 21.947], [3.151, 4.409, 19.593], [6.81, 8.607, 18.15], [8.22, 5.651, 19.736], [3.144, 4.022, 16.305], [10.095, 4.618, 19.608], [10.073, 9.767, 19.631], [8.228, 1.922, 18.592], [6.536, 5.555, 23.336], [1.206, 3.195, 20.011], [4.787, 9.507, 23.7], [4.66, 10.774, 19.215], [4.787, 8.139, 22.23], [1.432, 5.683, 19.626], [3.031, 4.305, 21.75], [6.535, 7.023, 21.941], [10.039, 4.305, 21.753], [10.035, 5.554, 23.338], [3.033, 1.776, 21.944], [6.114, 2.452, 16.165], [4.783, 4.258, 23.7], [1.288, 9.504, 23.702], [9.794, 0.668, 18.111], [10.034, 7.024, 21.945], [1.318, 3.206, 16.359], [1.288, 4.257, 23.712], [1.285, 1.447, 23.762], [8.285, 1.45, 23.761], [9.591, 1.703, 15.665], [8.282, 6.702, 23.759], [6.542, 4.303, 21.752], [4.786, 1.448, 23.754], [4.808, 3.285, 20.21], [4.786, 2.889, 22.229], [6.543, 9.552, 21.747], [9.875, 3.561, 15.95], [1.285, 8.139, 22.227], [1.284, 6.7, 23.76], [8.286, 8.141, 22.228], [1.35, 7.125, 18.178], [7.856, 4.074, 15.98], [4.805, 5.625, 19.252], [2.779, 5.697, 17.342], [1.382, 10.862, 19.772], [10.036, 10.801, 23.333], [3.045, 9.689, 19.641], [4.235, 2.137, 15.524], [8.327, 3.176, 20.153], [3.037, 7.025, 21.945], [6.538, 10.804, 23.332], [10.038, 9.553, 21.746], [8.462, 8.329, 20.126], [6.419, 4.465, 19.646], [10.05, 5.984, 17.921], [1.285, 2.892, 22.236], [8.288, 2.893, 22.234], [3.035, 10.8, 23.332], [8.291, 4.259, 23.711], [1.129, 8.315, 19.97], [4.844, 8.376, 20.126], [3.034, 5.553, 23.336], [6.539, 1.775, 21.942], [6.615, 3.168, 18.126], [4.787, 6.701, 23.762], [8.289, 9.507, 23.703], [6.31, 9.786, 19.683], [3.035, 9.552, 21.745], [0.232, 3.158, 13.876], [5.279, 4.438, 16.12], [8.639, 10.074, 16.408], [6.955, 2.24, 14.386], [1.228, 1.886, 18.215], [9.792, 3.274, 18.023], [9.999, 7.536, 14.298], [8.589, 1.64, 12.248], [2.478, 4.347, 14.209], [6.862, 6.029, 17.478], [7.111, 0.935, 17.057], [1.652, 8.102, 16.02], [1.729, 10.355, 17.225], [-0.005, 0.847, 13.864], [4.918, 7.359, 17.874], [1.021, 4.475, 13.785], [0.878, 8.467, 12.974], [6.126, 0.491, 12.825], [1.45, 9.615, 15.935], [4.043, 9.661, 13.283], [3.539, 1.064, 13.776], [0.89, 5.027, 12.348], [2.031, 10.548, 14.829]]}, "run_times": ["melt and quench of 2 cells with the learned potential PET-MAD, 64 runs (166 atoms): 4,031 to 7,036 s each on 4 vCPUs (AMD EPYC).", "r²SCAN relaxation, 126 runs (166 atoms): 109 to 1,159 s each on 16 vCPUs (AMD EPYC, Intel Xeon).", "HSE06 single point, 4 runs (166 atoms): 487 to 1,197 s each on 16 vCPUs (AMD EPYC, Intel Xeon)."]}